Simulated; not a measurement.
{"formula": "Ba2YCu5S6", "space_group": "C2/m", "property": "electronic permittivity and Born charges", "method": {"name": "HSE06 perturbation theory, with the ions held, on the structure from r²SCAN", "program": "dft", "known_error": "In our tests of HSE06 on 19 crystals without moments, the electronic permittivity was typically 2% from the measured one, and at worst 35% too low."}, "notes": ["The indices and the reflectance, at normal incidence, hold well below the gap and above the vibrations, and the polarisability is by Clausius and Mossotti's relation. A single permittivity is a mean over directions, and the single index and the reflectance follow from the mean electronic permittivity. The principal indices are listed lowest first, and the birefringence is their spread.", "Tensors have x along a and y in the plane of a and b, and a Born tensor is that of the atom at its site's listed position, with a row for each direction of the field. An element's sites are numbered in the structure's order.", "The structure's stability wasn't tested in HSE06.", "The remaining notes are on the crystal's structure and ground state.", "r²SCAN puts Cu's and Ag's filled d levels too high, so such a compound's gap is typically 0.6 to 1.1 eV too narrow, and can close."], "caution": "Some of these results are doubtful; see the notes after them.", "values": {"electronic_permittivity": 6.41, "refractive_index": 2.53, "principal_refractive_indices": [2.452, 2.561, 2.582], "birefringence": 0.13, "reflectance_below_the_gap": 0.188, "electronic_polarisability_Å3_per_formula_unit": 43.3, "electronic_permittivity_tensor": [[6.04, 0, 0.13], [0, 6.56, 0], [0.13, 0, 6.64]], "born_charges_e": [{"site": "Ba", "mean": 2.99, "tensor": [[3.56, 0, 0.14], [0, 2.63, 0], [0.13, 0, 2.79]]}, {"site": "Y", "mean": 3.84, "tensor": [[2.45, 0, -0.09], [0, 4.15, 0], [-0.13, 0, 4.92]]}, {"site": "Cu1", "mean": 0.79, "tensor": [[0.77, 0, 0.01], [0, 0.66, 0], [-0.12, 0, 0.95]]}, {"site": "Cu2", "mean": 0.76, "tensor": [[0.53, 0, 0.07], [0, 0.97, 0], [0.19, 0, 0.8]]}, {"site": "Cu3", "mean": 0.64, "tensor": [[0.54, 0, -0.06], [0, 0.74, 0], [-0.05, 0, 0.64]]}, {"site": "S1", "mean": -2.33, "tensor": [[-1.95, 0, -0.13], [0, -2.21, 0], [-0.35, 0, -2.82]]}, {"site": "S2", "mean": -1.92, "tensor": [[-1.91, 0, -0.13], [0, -1.86, 0], [-0.06, 0, -1.98]]}, {"site": "S3", "mean": -2.47, "tensor": [[-2.38, 0, 0.15], [0, -2.68, 0], [0.26, 0, -2.36]]}]}, "structure": {"cell": {"a": 13.781, "b": 4.022, "c": 10.189, "beta": 91.82}, "sites": [["Ba", "4i", 0.2597, 0, 0.7712], ["Y", "2a", 0, 0, 0], ["Cu", "2d", 0, 0.5, 0.5], ["Cu", "4i", 0.114, 0, 0.4717], ["Cu", "4i", 0.4697, 0, 0.2486], ["S", "4i", 0.0633, 0, 0.2559], ["S", "4i", 0.3498, 0, 0.427], ["S", "4i", 0.3708, 0, 0.0586]], "relaxed_in": "r²SCAN", "starting_structure": "a guess, made by putting other elements into another crystal's structure, and relaxing or resizing it with learned potentials"}, "ground_state": {"method": "r²SCAN", "program": "dft", "energy_above_hull_meV_per_atom": 5, "magnetic_order": "none"}, "notes_on_the_results": {"notes": ["Where the gap without exact exchange is narrow or closed, as it is here, HSE06's electronic permittivity can be far off."]}, "run_times": {"this_property": ["HSE06 single point (14 atoms, 36 k-points): 12 s on 16 vCPUs (AMD EPYC).", "HSE06 DFPT permittivity and Born charges with their ground state (14 atoms, 36 k-points, further k-points of its own for the field's response): 5.9 min on 32 vCPUs (Intel Xeon).", "Together these used 3.2 vCPU-hours."]}}